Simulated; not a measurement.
{"formula": "CsSc(SeO3)2", "space_group": "Pnma", "property": "relaxed structure and ground state", "method": {"name": "revPBE+D3", "program": "dft", "in_general": "The crystal is relaxed with density functional theory in a plane-wave PAW code, using revPBE+D3, with spin. That is revPBE, a GGA functional, with the D3(BJ) correction for dispersion forces. DFT starts from a learned potential's guess (PET-MAD or PET-OMat) where that lies near the starting structure, and from the starting structure too where the guess goes far. A few collinear magnetic orders are tried wherever a moment survives, and the relaxation keeps the starting symmetry unless such an order lowers it. All this is at 0 K, for perfectly ordered crystals, without zero-point energy, spin–orbit coupling or a Hubbard U."}, "structure": {"cell": {"a": 17.755, "b": 5.672, "c": 6.995}, "sites": [["Cs", "4c", 0.1062, 0.25, 0.1287], ["Sc", "4c", 0.3704, 0.25, 0.1485], ["Se", "4c", 0.0308, 0.25, 0.6081], ["Se", "4c", 0.2504, 0.25, 0.5907], ["O", "4c", 0.3179, 0.25, 0.4144], ["O", "4c", 0.4337, 0.25, 0.883], ["O", "8d", 0.0522, 0.0128, 0.7533], ["O", "8d", 0.1959, 0.0144, 0.5215]], "relaxed_in": "revPBE+D3", "starting_structure": "a measured one from the Crystallography Open Database", "before_relaxation": {"space_group": "Pnma", "cell": {"a": 17.48, "b": 5.604, "c": 6.992}, "sites": [["Cs", "4c", 0.1062, 0.25, 0.1306], ["Sc", "4c", 0.3698, 0.25, 0.1471], ["Se", "4c", 0.0311, 0.25, 0.6101], ["Se", "4c", 0.2518, 0.25, 0.5848], ["O", "4c", 0.3151, 0.25, 0.407], ["O", "4c", 0.4344, 0.25, 0.8851], ["O", "8d", 0.0524, 0.0128, 0.7529], ["O", "8d", 0.1965, 0.0184, 0.5241]]}}, "values": {"volume_Å3_per_atom": 17.61, "density_g_per_cm3": 4.07, "formation_energy_eV_per_atom": -1.717, "band_gap_eV": 4.29, "least_direct_gap_eV": 4.29, "magnetic_order": "none"}, "measured": ["Measured at 298 K: a = 17.480 Å, b = 5.604 Å and c = 6.992 Å (Song and Ok, Inorganic Chemistry, 2015; COD 4342921). The relaxed volume is 2.9% larger. In the measured cell, the relaxed fractional coordinates put every atom within 0.08 Å of its measured place."], "notes_on_the_results": {"notes": ["Relaxed CsSc(SeO₃)₂: space group Pnma, 40 atoms in the primitive cell, 17.61 Å³ per atom, 4.07 g/cm³", "Neighbours: Cs has 12 O at 3.10 to 3.89 Å and 4 Se (1 at 3.61, 2 at 3.82 and 1 at 3.88 Å) [3 more Se at 4.12 to 4.17 Å]. Sc has 6 O at 2.08 to 2.17 Å [ScO₆ octahedron, angles 86 to 97°]. Se1 has 3 O at 1.73 Å and 1 Cs at 3.61 Å. Se2 has 3 O at 1.72 Å and 2 Cs at 3.82 Å. O1 and O2 have 1 Se at 1.72 to 1.73 Å, 1 Sc at 2.08 to 2.17 Å (Se–O–Sc 119 to 162°) and 2 Cs at 3.42 to 3.48 Å. O3 has 1 Se at 1.73 Å, 1 Sc at 2.16 Å (Se–O–Sc 119°) and 2 Cs at 3.10 and 3.29 Å. O4 has 1 Se at 1.72 Å, 1 Sc at 2.10 Å (Se–O–Sc 139°) and 2 Cs at 3.45 and 3.89 Å.", "Formation energy: −1.717 eV per atom, from bcc Cs (space group Im-3m), hcp Sc (space group P6_3/mmc), trigonal Se (space group P3_121) and O₂ molecules.", "Magnetism: no moments survive from a start with parallel spins.", "Band gap (revPBE+D3): 4.29 eV, direct, at Γ."]}, "run_times": {"this_calculation": ["The learned potential PET-MAD, first guess at the structure, which DFT may not use (40 atoms): 14 s on 4 vCPUs (AMD EPYC).", "revPBE+D3 single point (40 atoms, 16 k-points, spin-polarised): 66 s on 4 vCPUs (Intel Xeon).", "revPBE+D3 single point (40 atoms, 64 k-points): 16 s on 16 vCPUs (AMD EPYC).", "revPBE+D3 relaxation (40 atoms, 16 k-points, 7 steps): 19 s on 16 vCPUs (AMD EPYC).", "revPBE+D3 single point with band energies, 3 runs (40 atoms, 12 k-points): from 16 s (bands at 26 k-points) to 24 s (bands at 35 k-points) on 16 vCPUs (AMD EPYC), summing to 59 s.", "s-dftd3, D3 dispersion energies at several volumes (40 atoms): 1 s on 4 vCPUs (AMD EPYC).", "Together these used 30 vCPU-minutes."]}}